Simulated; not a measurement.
{"formula": "MgNiP4O12", "space_group": "C2/c", "property": "refractive index and optical absorption", "method": {"name": "r²SCAN+U by independent particles, moved to HSE06's gap, without excitons, local fields, phonons or spin–orbit coupling", "program": "dft", "known_error": "We have no test on magnets, and in our tests on 54 other crystals with direct gaps over 1.2 eV, it missed the refractive index measured below the gap by 3% on average."}, "notes": ["In a magnet one shift for all transitions is crude, and those within an ion's own shell, which colour many such crystals, are missing.", "The onsets share the error of HSE06's gap. In our tests on 44 magnetic insulators of 3d metals, HSE06 missed the measured gap, mostly an edge of absorption, by 0.7 eV on average, and was usually too wide.", "Coordinates of k are in the reciprocal axes of the conventional cell.", "The remaining notes are on the crystal's structure and ground state.", "In our tests on oxides of divalent Mn or Ni, the gap in r²SCAN with a U was mostly too narrow, by up to 1.8 eV.", "r²SCAN+U can choose the wrong magnetic order, or give one to a crystal that really has none."], "values": {"refractive_index_at_long_wavelengths": 1.61, "electronic_permittivity": 2.6, "refractive_index_at_589_nm": 1.62, "refractive_index_at_589_nm_by_polarisation": {"nearly perpendicular to the bc plane": 1.61, "along b": 1.62, "at 9° from c": 1.64}, "birefringence_at_long_wavelengths": 0.025, "birefringence_at_589_nm": 0.026, "abbe_number": 78, "onset_of_direct_absorption_at_1_per_μm_eV": 6.11, "onset_above_band_gap_eV": 0.01, "onset_of_direct_absorption_at_10_per_μm_eV": 9.26, "direct_absorption_at_589_nm_per_μm": 0, "efficiency_of_an_ideal_solar_cell_0.5_μm_thick_by_direct_absorption_percent": 0.0}, "structure": {"cell": {"a": 11.687, "b": 8.248, "c": 9.934, "beta": 118.73}, "sites": [["Mg", "4e", 0, 0.554, 0.25], ["Ni", "4c", 0.25, 0.25, 0], ["P", "8f", 0.0093, 0.2382, 0.4774], ["P", "8f", 0.197, 0.0091, 0.6973], ["O", "8f", 0.0293, 0.3811, 0.4035], ["O", "8f", 0.049, 0.2581, 0.9169], ["O", "8f", 0.0745, 0.1064, 0.1507], ["O", "8f", 0.1458, 0.1469, 0.5682], ["O", "8f", 0.2009, 0.4175, 0.8233], ["O", "8f", 0.2341, 0.076, 0.8499]], "relaxed_in": "r²SCAN+U (U = 2.4 eV on Ni)", "starting_structure": "a calculated one from the Materials Project"}, "ground_state": {"method": "r²SCAN+U", "program": "dft", "energy_above_hull_meV_per_atom": 0, "magnetic_order": "antiferromagnetic"}, "notes_on_the_results": {"notes": ["Every transition is moved up by 1.20 eV, which makes the least direct gap 6.11 eV, as in HSE06. That is also its band gap.", "The transition across r²SCAN+U's least direct gap, at a point near k = (0.72, 0.11, −0.17), is weak: its Kane energy 2|p|²/m is 0.01 eV, as a mean over polarisations. No transition at that point up to 3.0 eV higher has a mean Kane energy of 1 eV.", "Some polarisation reaches 1 per μm at 6.11 eV, and at 6.22 eV all of them do, a spread of 0.12 eV. The first polarisation lies along c and the last nearly perpendicular to the bc plane, 87° apart.", "Up to 13 eV, the mean ε₂, smoothed, has peaks of 0.34 at 6.9 eV and 3.6 at 11.5 eV."]}, "run_times": {"this_property": ["HSE06 single point with band energies (36 atoms, 16 k-points, bands at 6 k-points, spin-polarised): 89 s on 16 vCPUs (AMD EPYC).", "r²SCAN+U single point with independent-particle optics, 2 runs (36 atoms, 100 k-points, spin-polarised): 2.0 min (1 k-point for the optics, 73 empty bands) and 19 min (106 empty bands) on 16 vCPUs (AMD EPYC).", "Together these used 5.9 vCPU-hours."]}}